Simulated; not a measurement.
{"formula": "PtAg3", "space_group": "Pm-3m", "property": "surface energy and work function", "of": {"face": "(1 0 0)", "terminations": ["PtAg, with 2 Ag at 2.03 Å beneath it as cut", "2 Ag, with PtAg at 2.03 Å beneath it as cut"]}, "method": {"name": "r²SCAN on a slab", "program": "dft", "known_error": "In our r²SCAN tests, work functions were 0.2 eV too low on average and up to 0.7 (37 faces of 16 crystals), and five elements' mean surface energies within 21% of measurement; compounds' are untested."}, "notes": ["The surface stress is rough: in our test on one face of a metal, it went from 0.8 to 1.9 N/m with the mesh and the thickness.", "The cut breaks 24.4 Ag–Ag (2.86 Å) and 24.4 Pt–Ag (2.86 Å) bonds per nm², for the two new faces together.", "The slab's two sides differ, so its energy and stress are their means, and any pair of numbers is in the order of the terminations.", "The slab is bare and stoichiometric. A learned potential (PET-OMat) chose its cut and starting positions, from which r²SCAN relaxed it, with its middle held. A reconstruction may have been missed, and no other thickness was tried.", "The values leave out spin–orbit coupling."], "caution": "The crystal's structure or ground state is in some doubt; see the notes after the results.", "structure": {"cell": {"a": 4.051}, "sites": [["Pt", "1a", 0, 0, 0], ["Ag", "3c", 0, 0.5, 0.5]], "relaxed_in": "r²SCAN", "starting_structure": "a calculated one from the Materials Project", "slab": {"atoms": 16, "thickness_A": 16.2, "surface_cell": {"a": 4.05, "b": 4.05, "gamma": 90.0}}}, "values": {"mean_surface_energy_J_per_m2": 1.28, "work_function_eV": [5.01, 4.33], "mean_tensile_surface_stress_averaged_over_directions_N_per_m": 1.6, "outer_atoms_move_out_from_slab_middle_A": [{"Pt": -0.11, "Ag": 0.08}, {"Ag": -0.04}]}, "ground_state": {"method": "r²SCAN", "program": "dft", "energy_above_hull_meV_per_atom": 27, "magnetic_order": "none"}, "notes_on_the_results": {"notes": ["The remaining notes are on the crystal's structure and ground state.", "Learned potentials relaxed some other structures of this formula and put them higher, and DFT didn't calculate them, so one may still be lower."]}, "run_times": {"this_property": ["The learned potential PET-OMat, first guess at the structure, which DFT may not use (4 atoms): 8 s on 4 vCPUs (Intel Xeon).", "The learned potential PET-OMat, screening and relaxations of candidate slabs, 3 runs (at most 112 atoms): from 20 s (1 face) to 56 s (8 faces) on 16 vCPUs (Intel Xeon), summing to 1.7 min.", "r²SCAN relaxation in a fixed cell, 4 runs (cell with vacuum): from 54 s (16 atoms, 81 k-points, 3 steps) to 3.4 min (20 atoms, 63 k-points, 4 steps) on 16 vCPUs (AMD EPYC), summing to 8.0 min.", "r²SCAN single point, 3 runs (cell with vacuum): from 23 s (28 atoms, 100 k-points) to 2.0 min (40 atoms, 70 k-points) on 16 vCPUs (AMD EPYC), summing to 3.9 min.", "r²SCAN single point, 5 runs: from 14 s (4 atoms, 3,136 k-points) to 82 s (8 atoms, 1,610 k-points) on 4 vCPUs (AMD EPYC), summing to 3.9 min.", "Together these used 3.9 vCPU-hours.", "These runs were for 4 cuts of its faces together."]}}